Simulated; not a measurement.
{"formula": "UFe8Al4", "space_group": "I4/mmm", "property": "phonon-limited electrical resistivity", "method": {"name": "An attempt at harmonic phonons and their coupling to each spin's electrons by linear response in PBEsol, without spin–orbit coupling", "program": "dft", "known_error": "It leaves out magnons and disorder of the spins, and in our tests it gave 0.24 to 0.79 times the measured resistivities of seven magnets that are ordered at 300 K, and Fe's current a polarisation of 21%, against 77% measured in a film (arXiv:2412.20531), but no crystal in those tests has f electrons among its bands."}, "notes": ["It's in PBEsol since we don't run r²SCAN's linear response on magnets.", "The remaining notes are on the crystal's structure and ground state.", "r²SCAN puts the magnetic metals Cr, Fe and Co too low in energy beside many of their compounds, so one that has been made can seem unstable, most of all where that element is among its competing phases.", "A partly filled 5f shell has several states in r²SCAN, and a calculation can end in one that is up to 0.1 eV per atom above the lowest, with another gap and another ranking of the magnetic orders. In our tests, r²SCAN's volumes for metals with moments on uranium ran from 4% too small to 7% too large.", "DFT can miss strong correlation in the 5f bands of uranium, so the real states at the Fermi level may be quite different.", "r²SCAN can give a metal moments that are too large, or that the real one lacks, and can choose the wrong order."], "caution": "The crystal's structure or ground state is in some doubt; see the notes after the results.", "structure": {"cell": {"a": 8.633, "c": 4.843}, "sites": [["U", "2a", 0, 0, 0], ["Fe", "8f", 0.25, 0.25, 0.25], ["Fe", "8j", 0.2798, 0.5, 0], ["Al", "8i", 0.3492, 0, 0]], "relaxed_in": "r²SCAN", "starting_structure": "a calculated one from the Materials Project"}, "values": {"resistivity_300K_microohm_cm": null}, "ground_state": {"method": "r²SCAN", "program": "dft", "energy_above_hull_meV_per_atom": 83, "magnetic_order": "ferrimagnetic"}, "notes_on_the_results": {"notes": ["No value is given. In PBEsol it has an imaginary harmonic phonon, of 4.9i meV at Γ. In this magnetic order the crystal may distort, or be held by its atoms' own motion, or the functional may be wrong. A mode this small can also come from too few k-points. In that phonon, Fe has 47% of the atoms' mean square displacement, U 30% and Al 23%. That displacement is 98% along c. Of the mean square motion between Fe and its nearest neighbours (Fe and Al), 7% is along the bonds and the rest across them. The run stops at the first phonon past about 2.5i meV, so any that it hadn't reached may be more strongly imaginary. For the linear response, the crystal was first relaxed again in PBEsol, where its volume is 8.7% smaller. The moments within its atoms' spheres are 39% below the ground state's, and its net moment is 10.27 μB per formula unit, against the ground state's 15.82. PBEsol treats the f electrons of U as ordinary band electrons, which is wrong where they are nearly localised.", "The remaining notes are on the crystal's structure and ground state.", "The ground state's moments on uranium are the spins alone, without the orbital moments that spin–orbit coupling brings. The real moments on uranium, and their order, may be quite different, and in many such metals they vanish."]}, "run_times": {"this_property": ["PBEsol single point, 2 runs (13 atoms, spin-polarised): 19 s (48 k-points) and 70 s (648 k-points) on 4 vCPUs (Intel Xeon).", "PBEsol relaxation (13 atoms, 256 k-points, spin-polarised, 7 steps): 1.9 min on 16 vCPUs (Intel Xeon).", "PBEsol DFPT electron–phonon coupling with its ground state and Boltzmann resistivity, stopped early after an imaginary phonon (13 atoms, 6×6×6 k-mesh, 3×3×3 q-mesh, spin-polarised): 2.5 min on 60 vCPUs (AMD EPYC).", "Together these used 3.1 vCPU-hours."]}}